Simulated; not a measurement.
{"formula": "Zr5PdIn4", "space_group": "P4/mmm", "property": "orbital make-up of the electronic states", "method": {"name": "r²SCAN, with Löwdin's projections of the states", "program": "our DFT code", "known_error": "In our tests on 61 crystals, our DFT code and VASP agreed within 0.05 eV on a centre and 1 point on a share nine times in ten, but another choice of orbitals often changes a share by 10 to 60% of itself, and typically moves a centre by 0.1 eV, or by 0.3 for an early metal's d and 0.7 for a metal's p."}, "notes": ["Our DFT code projects the states on free atoms' orbitals, made orthogonal by Löwdin's method, and our own script averages over energy, so counts and shares are approximate.", "A shell's centre is the mean energy of the middle 80% of its filled states, over all its element's atoms, and its marks are the means around their 10% and 90% points. Its count includes its share of the bonds, so a formally empty shell has one too.", "Energies are from the Fermi level, and states are counted down to −12 eV, or −17 for Zr 4d, In 5s and In 5p. A shell may have gaps between its marks, so its centre is a mean and needn't be a level. Weight in a distant band can pull a mark far out, and the centre too.", "Densities of states are of both spins, and are converged to about 5%, except beside narrow peaks and in dips. Those at the Fermi level are averaged over about 0.1 eV, so beside a steep edge they take in its tail.", "The rest of the states lies in shells that aren't named, such as most elements' outer s, or in no orbital, as between the atoms. Most metals' empty p shells aren't projected on, so their neighbours' counts and shares take in part of that weight.", "These states are calculated without spin–orbit coupling, which would split In 5p."], "values": {"filled_shells": {"Zr 4d": {"electrons_per_atom": 3.1, "centre_eV": -1.64, "lower_mark_eV": -4.7, "upper_mark_eV": -0.2}, "Pd 4d": {"electrons_per_atom": 9.2, "centre_eV": -3.57, "lower_mark_eV": -4.4, "upper_mark_eV": -2.1}, "In 5s": {"electrons_per_atom": 1.1, "centre_eV": -6.13, "lower_mark_eV": -8.3, "upper_mark_eV": -3.0}, "In 5p": {"electrons_per_atom": 2.3, "centre_eV": -2.75, "lower_mark_eV": -6.5, "upper_mark_eV": -0.8}}, "states_at_the_fermi_level_per_eV_per_atom": 0.6, "mean_states_per_eV_per_atom_in_ranges_from_the_fermi_level": {"−1.5 to 0 eV": 0.76, "−0.3 to 0 eV": 0.82, "0 to 0.3 eV": 0.48, "0 to 1.5 eV": 0.6}, "shares_at_the_fermi_level_percent": {"Zr 4d": 77, "In 5p": 9, "Pd 4d": 5, "In 5s": 1, "the rest": 7}, "states_at_the_fermi_level_per_eV_per_atom_of_its_element": {"Zr 4d": 0.93, "Pd 4d": 0.31, "In 5s": 0.018, "In 5p": 0.14}}, "structure": {"cell": {"a": 3.138, "c": 21.52}, "sites": [["Zr", "1a", 0, 0, 0], ["Zr", "2g", 0, 0, 0.2071], ["Zr", "2g", 0, 0, 0.4132], ["Pd", "1d", 0.5, 0.5, 0.5], ["In", "2h", 0.5, 0.5, 0.1035], ["In", "2h", 0.5, 0.5, 0.3102]], "relaxed_in": "r²SCAN", "starting_structure": "a calculated one from the Alexandria database"}, "ground_state": {"method": "r²SCAN", "program": "our DFT code", "energy_above_hull_meV_per_atom": 30, "magnetic_order": "none"}, "notes_on_the_results": {"notes": ["Within 1.5 eV of the Fermi level the density of states, per eV and atom and averaged over about 0.1 eV, is highest (1.07) at −0.40 eV. Within 1.5 eV of the Fermi level it is lowest (0.47) at +0.20 eV."]}, "run_times": {"this_property": ["Our DFT code, r²SCAN single point with density of states (10 atoms, 363 k-points, 1,323-point k-mesh for the density of states): 17 s on 16 vCPUs (AMD EPYC)."]}}